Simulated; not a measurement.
{"formula": "TlReCl4", "space_group": "P-1", "property": "orbital make-up of the electronic states", "method": {"name": "r²SCAN+rVV10, with Löwdin's projections of the states", "program": "our DFT code", "known_error": "In our tests on 61 crystals, our DFT code and VASP agreed within 0.05 eV on a centre and 1 point on a share nine times in ten, but another choice of orbitals often changes a share by 10 to 60% of itself, and typically moves a centre by 0.1 eV, or by 0.3 for an early metal's d and 0.7 for a metal's p."}, "notes": ["Our DFT code projects the states on free atoms' orbitals, made orthogonal by Löwdin's method, and our own script averages over energy, so counts and shares are approximate.", "A shell's centre is the mean energy of the middle 80% of its filled states, over all its element's atoms, and its marks are the means around their 10% and 90% points. Its count includes its share of the bonds, so a formally empty shell has one too.", "Energies are from the valence-band top, and states are counted down to −12 eV, or −17 for Tl 6s, Tl 6p and Cl 3p. A shell may have gaps between its marks, so its centre is a mean and needn't be a level. Weight in a distant band can pull a mark far out, and the centre too.", "The shares of the highest filled and the lowest empty state are means over any states that are degenerate with them. Those within 0.3 eV can differ, since a flatter band nearby can outweigh that state.", "The rest of the states lies in shells that aren't named, such as most elements' outer s, or in no orbital, as between the atoms. Most metals' empty p shells aren't projected on, so their neighbours' counts and shares take in part of that weight.", "These states are calculated without spin–orbit coupling, which would split Re 5d and Tl 6p.", "The remaining notes are on the crystal's structure and ground state.", "Without a U, the gap in r²SCAN+rVV10 of a compound with moments on an open d shell can be several times too narrow.", "The magnetic orders were compared without spin–orbit coupling, which is strong on Re, and can change which is lowest.", "r²SCAN+rVV10 can choose the wrong magnetic order, or give one to a crystal that really has none."], "caution": "The crystal's structure or ground state is in some doubt; see the notes after the results.", "values": {"filled_shells": {"Tl 6s": {"electrons_per_atom": 1.9, "centre_eV": -4.04, "lower_mark_eV": -6.1, "upper_mark_eV": -1.4}, "Tl 6p": {"electrons_per_atom": 0.8, "centre_eV": null, "lower_mark_eV": null, "upper_mark_eV": -1.6}, "Re 5d": {"electrons_per_atom": 5.2, "centre_eV": -3.35, "lower_mark_eV": -5.2, "upper_mark_eV": -0.6}, "Cl 3p": {"electrons_per_atom": 5.3, "centre_eV": -3.16, "lower_mark_eV": -5.3, "upper_mark_eV": -1.5}}, "shares_within_0.3_eV_of_the_valence_band_top_percent": {"Re 5d": 55, "Cl 3p": 38, "Tl 6s": 3, "Tl 6p": 3, "the rest": 1}, "shares_within_0.3_eV_of_the_conduction_band_bottom_percent": {"Re 5d": 73, "Cl 3p": 19, "Tl 6p": 5, "Tl 6s": 1, "the rest": 2}, "shares_of_the_highest_filled_state_percent": {"Re 5d": 52, "Cl 3p": 42, "Tl 6s": 3, "Tl 6p": 2, "the rest": 1}, "shares_of_the_lowest_empty_state_percent": {"Re 5d": 72, "Cl 3p": 16, "Tl 6p": 9, "the rest": 3}}, "structure": {"cell": {"a": 6.553, "b": 7.69, "c": 7.739, "alpha": 106.97, "beta": 102.13, "gamma": 112.76}, "sites": [["Tl", "2i", 0.1749, 0.3845, 0.0494], ["Re", "2i", 0.1944, 0.0652, 0.525], ["Cl", "2i", 0.2037, 1.0765, 0.2298], ["Cl", "2i", 0.2341, 0.7666, 0.4275], ["Cl", "2i", 0.3226, 0.4204, 0.6466], ["Cl", "2i", 0.3734, 0.1171, 0.8443]], "relaxed_in": "r²SCAN+rVV10", "starting_structure": "a calculated one from the Alexandria database"}, "ground_state": {"method": "r²SCAN+rVV10", "program": "our DFT code", "energy_above_hull_meV_per_atom": 67, "magnetic_order": "antiferromagnetic"}, "notes_on_the_results": {"notes": ["Part of Tl 6p lies far down, among the s bands, which pull its lower mark down to −15.7 eV, and can pull its centre too, which comes out at −6.03 eV, so neither is given as a value.", "The remaining notes are on the crystal's structure and ground state.", "The crystal's relaxation moved far from the starting structure."]}, "run_times": {"this_property": ["Our DFT code, r²SCAN+rVV10 single point with density of states (12 atoms, 80 k-points, 720-point k-mesh for the density of states, spin-polarised): 4.5 min on 16 vCPUs (Intel Xeon)."]}}